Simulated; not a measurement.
{"series": "dissociative adsorption, as the crystal changes (reaction: PH₃(g) → PH₂* + H*; face: (000-1)-2×2 with metal adatoms; cover of the other sites: none; site: an adatom and the nearest rest atom)", "what_changes": "the crystal", "about": "These values are gathered from the members' own records, and the series may have further members that aren't given here. A pair of members is compared in the methods that have both. The methods disagree on it if two put it in opposite orders, each by more than any stated margin, and it's otherwise too close to tell if one is within that margin. Signs are counted likewise. A percentage is null where the mean size is within the margin. Agreement between methods doesn't show that they're right.", "quantities": [{"quantity": "the reaction energy, in eV", "methods_and_checks": ["Plane-wave PAW DFT on slabs in the DFT code, with no zero-point terms. A learned potential proposed the structures, r²SCAN+rVV10 converged them, and any other method is a single point on those. This sort of step missed our check against measurements. Against 3 measured activation energies of hydrides' and HCl's sticking on Si(001) and Ge(001), with zero-point terms added and the lowest of our mechanisms for each, r²SCAN+rVV10 was off by 0.33 eV on average (98% of their mean size), and too low in each. On the same structures the error was 0.26 eV (77%) in HSE06-D3(BJ), 0.21 eV (62%) in rev-vdW-DF2, 0.19 eV (57%) in RPBE. An apparent activation energy of sticking is only a rough measure of the saddle's energy from the gas. RPBE has no dispersion term, so can put a state that dispersion binds, as it does a large adsorbed molecule, far too high. The methods' agreement is therefore also counted without it."], "members": [{"member": "AlN, at an adatom and the nearest rest atom (bare Al and bare N)", "r²SCAN+rVV10": -3.02, "HSE06-D3(BJ)": -3.24, "rev-vdW-DF2": -2.81, "RPBE": -2.64, "ωB97M-V": -3.08}, {"member": "GaN, at an adatom and the nearest rest atom (bare Ga and bare N)", "r²SCAN+rVV10": -3.26, "HSE06-D3(BJ)": -3.52, "rev-vdW-DF2": -3.0, "RPBE": -2.79}], "agreement": {"margin": 0.03, "all methods but RPBE": {"on_each_member's_sign": {"agree": 2, "disagree": 0}, "on_each_pair's_order": {"agree": 1, "disagree": 0}}, "all methods": {"on_each_member's_sign": {"agree": 2, "disagree": 0}, "on_each_pair's_order": {"agree": 1, "disagree": 0}}, "HSE06-D3(BJ) against r²SCAN+rVV10": {"on_each_member's_sign": {"agree": 2, "disagree": 0}, "on_each_pair's_order": {"agree": 1, "disagree": 0}, "mean_difference": -0.24, "mean_absolute_difference_as_percent_of_the_mean_size": 7.6, "mean_absolute_difference_in_changes_between_members_as_percent_of_their_mean_size": 16.7}, "rev-vdW-DF2 against r²SCAN+rVV10": {"on_each_member's_sign": {"agree": 2, "disagree": 0}, "on_each_pair's_order": {"agree": 1, "disagree": 0}, "mean_difference": 0.235, "mean_absolute_difference_as_percent_of_the_mean_size": 7.5, "mean_absolute_difference_in_changes_between_members_as_percent_of_their_mean_size": 20.8}, "RPBE against r²SCAN+rVV10": {"on_each_member's_sign": {"agree": 2, "disagree": 0}, "on_each_pair's_order": {"agree": 1, "disagree": 0}, "mean_difference": 0.425, "mean_absolute_difference_as_percent_of_the_mean_size": 13.5, "mean_absolute_difference_in_changes_between_members_as_percent_of_their_mean_size": 37.5}}}]}